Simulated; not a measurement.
{"step": "H in the O vacancy → the vacancy + H on a nearby anion, in a cell of charge +1", "site": "a vacancy of O", "place": "2.6 Å into the amorphous In₃GaZn₂O₈ from interface 1, amorphous In₃GaZn₂O₈ under amorphous Al₂O₃", "stack": "amorphous Al₂O₃ on amorphous In₃GaZn₂O₈", "series": ["the reactions of one O vacancy (at O74, a vacancy of O) in a stack of amorphous Al₂O₃ on amorphous In₃GaZn₂O₈, by the reagent", "the step H in the O vacancy → the vacancy + H on a nearby anion, in a cell of charge +1, at the O vacancy of amorphous In₃GaZn₂O₈ in a stack of amorphous Al₂O₃ on amorphous In₃GaZn₂O₈, by its depth at interface 1, amorphous In₃GaZn₂O₈ under amorphous Al₂O₃", "H in the O vacancy → the vacancy + H on a nearby anion, in a cell of charge +1, at the vacancy that O74 leaves in a stack of amorphous Al₂O₃ on amorphous InGa₃Zn₂O₈, and in stacks made from the same glass, by the channel's share of In among In and Ga"], "model": "The clean cell has 270 atoms and is 11.0 × 11.0 Å in the plane. It repeats 15 Å of amorphous In₃GaZn₂O₈ and 12 Å of amorphous Al₂O₃, with no vacuum. The periodic stack has 15 Å of amorphous In₃GaZn₂O₈ and 12 Å of amorphous Al₂O₃, with two abrupt interfaces and no hydrogen. Both glasses were melted and quenched together, with walls to keep their cations from mixing, on the learned potential NEP89, and then annealed on the learned potential PET-MAD, while a restraint kept the layers from polarising along the normal. This one was chosen from 8 that r²SCAN relaxed, by their energies, gaps, built-in fields and odd coordinations. It was quenched as InGaZnO₄, and In then replaced half of the Ga, evenly in depth and on the sites with more neighbours. r²SCAN aged it by keeping whichever of 882 local disturbances lowered it, and relaxed its atoms and its period at a fixed area. The glass rearranged on that replacement, with atoms moving by up to 2.1 Å, so a site may have other neighbours than in the InGaZnO₄ stack. It is one model of many possible local structures.", "method": "Plane-wave PAW DFT in our DFT code, with waves that fade out about a cutoff of 510 eV and end at 561, the one k-point (¼, ¼, ¼) and 0.01 eV of Gaussian smearing. A model of springs sketched routes for this step, with its possible partners and the sides from which they meet. A learned potential followed those, and proposed 4 routes. The meta-GGA r²SCAN took a single point at each one's top, and relaxed the ends of each, with all atoms free in a fixed lattice. It ran a climbing-image nudged elastic band of five inner images on 3 of them, and the one with about the lowest top is given, with a preference for the named bonds and for low ends. The screened hybrid HSE06 then relaxed that route's ends and band again. The values in the double range-separated hybrid HISS are single points on HSE06's structures. A charge's periodic images are removed by this study's own solution of Komsa and Pasquarello's model for layered dielectrics. A band edge is the bulk's in the same functional, lined up by the potential in its layer. Every functional's start, top and end were solved with a search for lower electronic states. This is one step at one site of one model, and another mechanism can be lower. The energies have no vibrations, tunnelling or temperature.", "known_errors": "Against 10 measured activation energies of H₂'s reaction with dangling bonds and of the H's loss, with zero-point terms, HSE06 was 0.35 eV off on average (16% of their size). That missed our marks, but beat predicting no change between like cases. The others' mean misses were: HISS 0.36 eV (17%), r²SCAN 0.39 eV (18%). At the Si and Ge of a channel, its barriers counted from H₂ in the gas were on average 0.33 eV too low (21%), and its energies to free an H atom 0.48 eV too high (18%). Some of the measured barriers count from H₂ dissolved in the oxide, which could move that first error by 0.1 eV (6%) either way. Those are all in Si, SiGe, SiC or SiO₂, and no other material's, passivant's or step's energy was checked. In 162 cases drawn at random, a wider search from another seed found a top over 0.1 eV lower in r²SCAN for 11, by up to 1.05 eV (65% of its barrier). In 124 cases, VASP's r²SCAN barrier on the same structures differed by 0.01 eV on average (0.9%).", "notes": ["In HSE06 and r²SCAN the program warned that an end may lie above its minimum, which would make the barrier from it too low.", "In HSE06 the path passes a well of at least 0.34 eV, so it is more than one step, and only one of its tops was climbed.", "In r²SCAN an atom over 5 Å away moves by over 0.4 Å between the ends, so the energies may include a change in the stack itself.", "In r²SCAN the path passes a well of at least 0.36 eV, so it is more than one step, and only one of its tops was climbed.", "In r²SCAN the path dips at least 0.06 eV under its end on that side of the top, so the barrier from that dip is higher.", "In r²SCAN another route's end, with the products placed otherwise, lies 0.35 eV under this one's, so the barrier from there is that much higher.", "The two paths differ in whether Al170–O222 changes, so some of the functionals' spread may come from that."], "conventions": "The reaction energy is the end's less the start's. Each is this route's own local minimum, with the reactants or the products side by side, and their lowest form can lie well under it. Atoms keep their numbers in the clean stack, but for added ones and the site's own H, which follow those, and z runs across the layers. Each near atom is given in one periodic image, so a bond may cross the cell's edge. An IAO charge is an atom's charge in our DFT code's intrinsic atomic orbitals. This thin cell's gap is wider than the bulk's, so it can hold a carrier on atoms that it would leave in a thick layer.", "bonds_in_HSE06": {"broken": ["In12–O268", "In12–H271", "Zn47–O240", "O97–Al187", "Al165–O222"], "formed": ["In3–In12", "Zn47–O268", "O138–H271"]}, "barrier_eV": {"HSE06": 1.37, "HISS": 1.59, "r²SCAN": 1.29}, "reverse_barrier_eV": {"HSE06": 1.34, "HISS": 1.49, "r²SCAN": 1.13}, "reaction_energy_eV": {"HSE06": 0.03, "HISS": 0.1, "r²SCAN": 0.15}, "agreement_of_the_functionals": {"spread_of_the_barrier": "0.30 eV, or 22% of HSE06's barrier", "all_give_the_reaction_energy_one_sign": true}, "paths": {"HSE06": {"distance_along_it_angstrom": [0.0, 1.58, 2.7, 3.83, 4.69, 5.89, 6.95], "uncorrected_energy_eV": [0.0, 1.38, 0.26, 0.01, 0.09, 0.35, 0.05], "lengths_angstrom": {"In3–In12": [3.36, 3.43, 3.67, 3.66, 3.53, 2.96, 2.82], "In3–H271": [3.01, 2.45, 2.31, 2.24, 2.32, 2.3, 2.21], "In12–O268": [2.17, 2.29, 2.34, 2.3, 2.3, 2.44, 2.84], "In12–H271": [1.76, 1.89, 2.43, 2.67, 2.72, 2.87, 3.07], "Zn44–H271": [2.36, 1.96, 2.25, 2.29, 2.34, 2.43, 2.59], "Zn47–O240": [2.12, 2.05, 2.02, 2.01, 2.04, 2.37, 2.98], "Zn47–O268": [3.2, 3.12, 3.29, 3.29, 3.2, 2.7, 2.02], "O97–Al187": [2.05, 2.07, 2.08, 2.09, 2.35, 2.34, 2.39], "O138–H271": [2.91, 1.4, 0.98, 0.98, 0.97, 0.97, 0.98], "Al165–O222": [2.18, 2.21, 2.21, 2.23, 2.56, 2.55, 2.62]}}, "r²SCAN": {"distance_along_it_angstrom": [0.0, 1.79, 2.8, 3.73, 4.43, 5.4, 6.45], "uncorrected_energy_eV": [0.0, 1.29, 0.37, 0.11, 0.25, 0.47, 0.17], "lengths_angstrom": {"In3–In12": [3.41, 3.47, 3.71, 3.7, 3.45, 2.98, 2.83], "In3–H271": [3.08, 2.5, 2.34, 2.26, 2.35, 2.31, 2.24], "In12–O268": [2.18, 2.28, 2.33, 2.31, 2.32, 2.46, 2.86], "In12–H271": [1.77, 1.91, 2.4, 2.64, 2.77, 2.87, 3.07], "Zn44–H271": [2.22, 1.94, 2.2, 2.3, 2.34, 2.41, 2.56], "Zn47–O240": [2.12, 2.05, 2.01, 2.01, 2.09, 2.38, 2.99], "Zn47–O268": [3.21, 3.14, 3.28, 3.3, 3.13, 2.69, 2.01], "O97–Al187": [2.07, 2.38, 2.37, 2.43, 2.41, 2.41, 2.48], "O138–H271": [2.87, 1.41, 0.98, 0.99, 0.97, 0.98, 0.98], "Al165–O222": [2.24, 2.7, 2.7, 2.72, 2.7, 2.7, 2.75], "Al170–O222": [2.65, 2.25, 2.25, 2.22, 2.25, 2.24, 2.2]}}}, "hydrogen's_vibrations_in_r²SCAN": {"moving_atoms_with_all_others_held": ["H271"], "harmonic_modes_per_cm": {"start": [486, 631, 1567], "top": ["1138i", 834, 1228], "end": [663, 1152, 3267]}, "zero_point_energy_to_add_eV": {"barrier": {"H": -0.039, "D": -0.027}, "reverse_barrier": {"H": -0.187, "D": -0.132}, "reaction_energy": {"H": 0.149, "D": 0.105}}}, "rates": {"about": "Estimates as (kT/h) exp(−barrier/kT), with any zero-point term above, and with no entropy or tunnelling. They are for atoms that already lie as at that end, so the supply of a reactant isn't in them. A barrier under 0.15 eV has none, nor has a path with no top between its ends, or an end that is held or that lies over a dip. The isotope ratio is from the harmonic partition functions of the modes above. An error of 0.1 eV is a factor of 18 at 125 °C, and of 6 at 400 °C.", "forward at 125 °C": {"log10_per_second": {"HSE06": -3.9, "HISS": -6.7, "r²SCAN": -2.9}, "spread_in_decades": 3.8, "rate_over_that_with_D_for_every_moving_H": 1.7}, "forward at 400 °C": {"log10_per_second": {"HSE06": 3.2, "HISS": 1.5, "r²SCAN": 3.8}, "spread_in_decades": 2.3, "rate_over_that_with_D_for_every_moving_H": 1.5}, "reverse at 125 °C": {"log10_per_second": {"HSE06": -1.7, "HISS": -3.6, "r²SCAN": 1.0}, "spread_in_decades": 4.6, "rate_over_that_with_D_for_every_moving_H": 5.1}, "reverse at 400 °C": {"log10_per_second": {"HSE06": 4.5, "HISS": 3.4, "r²SCAN": 6.1}, "spread_in_decades": 2.7, "rate_over_that_with_D_for_every_moving_H": 2.7}}, "electrons_in_HSE06": {"gap of amorphous In₃GaZn₂O₈, eV": 2.26, "start": {"iao_charges": {"H271": -0.21, "In12": 1.06, "Zn44": 1.5, "In3": 1.21, "In10": 1.09, "O138": -0.99}}, "top": {"iao_charges": {"H271": 0.05, "In12": 0.76, "Zn44": 1.52, "In3": 1.2, "In10": 1.09, "O138": -0.91}, "localised orbitals over the valence edge of amorphous In₃GaZn₂O₈": [{"eV": 0.96, "spin": "both", "filling": 1.0, "largest_shares": {"H271": 0.22, "O138": 0.18, "In12": 0.18, "O268": 0.11}}]}, "end": {"iao_charges": {"H271": 0.38, "In12": 0.76, "Zn44": 1.51, "In3": 0.88, "In10": 1.09, "O138": -0.86}, "localised orbitals over the valence edge of amorphous In₃GaZn₂O₈": [{"eV": 0.52, "spin": "both", "filling": 1.0, "largest_shares": {"In12": 0.26, "O268": 0.16, "In3": 0.13, "O226": 0.04}}]}}, "ends_in_HSE06": {"start": [{"atom": "H271", "bonds_angstrom": {"In12": 1.758}}, {"atom": "In12", "bonds_angstrom": {"H271": 1.758, "O83": 2.101, "O259": 2.126, "O119": 2.13, "O268": 2.173}}, {"atom": "Zn44", "bonds_angstrom": {"O138": 1.884, "O193": 1.889, "O264": 2.1, "O104": 2.22}, "bond_angles_degrees": [87.0, 87.5, 90.3, 95.7, 149.8, 176.8]}, {"atom": "In3", "bonds_angstrom": {"O268": 1.986, "O138": 2.05, "O103": 2.083, "O266": 2.108}, "bond_angles_degrees": [78.7, 84.2, 96.9, 105.6, 140.6, 168.2]}, {"atom": "In10", "bonds_angstrom": {"O129": 2.037, "O104": 2.107, "O263": 2.147, "O81": 2.161, "O132": 2.177}}, {"atom": "O138", "bonds_angstrom": {"Zn44": 1.884, "In3": 2.05, "In14": 2.111}, "bond_angles_degrees": [97.5, 121.3, 126.3]}], "end": [{"atom": "H271", "bonds_angstrom": {"O138": 0.984}}, {"atom": "In12", "bonds_angstrom": {"O83": 2.082, "O119": 2.16, "O259": 2.169, "In3": 2.822}, "bond_angles_degrees": [75.3, 81.7, 92.6, 102.6, 103.0, 175.5]}, {"atom": "Zn44", "bonds_angstrom": {"O193": 1.907, "O138": 1.993, "O264": 2.013, "O104": 2.096}, "bond_angles_degrees": [81.4, 90.4, 94.9, 98.9, 150.9, 166.3]}, {"atom": "In3", "bonds_angstrom": {"O268": 2.072, "O103": 2.082, "O138": 2.185, "O266": 2.199, "In12": 2.822}}, {"atom": "In10", "bonds_angstrom": {"O129": 2.033, "O104": 2.142, "O132": 2.158, "O263": 2.161, "O81": 2.181}}, {"atom": "O138", "bonds_angstrom": {"H271": 0.984, "Zn44": 1.993, "In14": 2.162, "In3": 2.185}, "bond_angles_degrees": [78.4, 87.7, 96.7, 102.4, 117.2, 160.0]}]}, "near_atoms_in_HSE06_angstrom": {"start": {"H271": [-0.85, 0.68, -0.61], "O138": [1.66, -0.65, 0.02], "In12": [-1.77, 0.31, 0.85], "Zn44": [1.39, 1.21, -0.11], "In3": [0.26, -2.11, -0.32], "O268": [-0.92, -1.66, 1.21], "O104": [1.69, 1.0, -2.3], "O264": [2.19, 1.35, 1.82], "O259": [-1.2, 0.22, 2.89], "In14": [2.82, -0.64, 1.78], "In10": [-0.21, 1.0, -3.21], "O193": [1.1, 3.08, -0.14], "Al180": [-0.63, -1.52, 3.08], "O103": [-1.01, -2.8, -1.82], "O266": [1.79, -2.7, -1.64], "O260": [1.36, -1.47, 3.13], "O81": [-2.3, 0.5, -2.96], "In38": [2.28, -0.96, -2.84], "O132": [0.2, -1.09, -3.64], "Zn41": [-1.94, -1.6, -3.0], "O253": [-2.08, 3.33, -0.52], "Zn53": [-2.61, 2.34, -2.13], "O129": [-0.91, 2.89, -2.92], "Zn43": [1.73, 3.44, -1.91], "O84": [4.36, -1.46, 0.61], "Ga11": [1.68, 3.88, 1.39], "Zn59": [3.7, -2.79, -0.68], "O246": [-1.22, -4.82, 0.0], "In6": [0.62, -3.93, -2.84], "Zn47": [-0.42, -4.78, 1.67], "O240": [-1.19, 5.38, 3.46], "Al165": [4.58, -5.02, 10.15], "O222": [-5.43, -3.23, 10.94], "Al187": [4.31, 3.38, 11.43], "O97": [5.11, 5.23, 11.77]}, "top, those over 0.1 Å from the start": {"H271": [0.0, 0.0, 0.0], "O138": [1.23, -0.66, 0.14], "In12": [-1.71, 0.33, 0.74], "Zn44": [1.48, 1.28, -0.15], "In3": [0.07, -2.44, -0.21], "O268": [-1.11, -1.81, 1.28], "O104": [1.71, 0.94, -2.2], "In14": [2.71, -0.69, 1.75], "O103": [-1.1, -2.8, -1.89], "O266": [1.71, -2.69, -1.56], "O253": [-2.03, 3.45, -0.5], "Zn43": [1.72, 3.55, -1.91], "O84": [4.22, -1.37, 0.52], "O246": [-1.07, -4.62, -0.01], "In6": [0.59, -3.84, -2.91]}, "end, those over 0.1 Å from the start": {"H271": [0.9, -0.99, 1.14], "O138": [1.51, -0.66, 0.43], "In12": [-1.8, 0.38, 0.64], "Zn44": [1.44, 1.28, 0.02], "In3": [-0.16, -1.45, -0.74], "O268": [-0.52, -2.09, 1.19], "O104": [1.56, 0.86, -2.03], "O264": [2.29, 1.39, 1.84], "O259": [-1.21, 0.1, 2.71], "In14": [3.06, -0.55, 1.94], "O193": [1.04, 3.14, -0.09], "O103": [-1.15, -2.83, -1.95], "O266": [1.61, -2.44, -1.61], "In38": [2.25, -0.94, -2.96], "Zn41": [-2.11, -1.63, -3.1], "Zn43": [1.67, 3.52, -1.86], "O84": [4.32, -1.37, 0.52], "Ga11": [1.6, 4.06, 1.38], "Zn59": [3.51, -2.69, -0.7], "O246": [-1.35, -4.89, 0.01], "In6": [0.59, -3.89, -2.75], "Zn47": [-0.21, -4.08, 1.28], "O240": [-1.26, 5.34, 3.58], "Al165": [4.52, -5.21, 10.1], "O222": [-5.16, -3.18, 11.1], "Al187": [4.17, 3.14, 11.4]}}, "other_routes_in_r²SCAN": ["Its top lies 0.01 eV over the given one's.", "Its top lies 0.08 eV over the given one's."], "run_times": ["r²SCAN relaxation in our DFT code (270 atoms): 64 s on 16 vCPUs (AMD EPYC).", "r²SCAN single point with a search for lower states in our DFT code, 4 runs (270 atoms): 129 to 276 s each on 16 vCPUs (AMD EPYC).", "sketches of the reaction's routes from a model of springs, 2 runs: 4 to 7 s each on 2 vCPUs (AMD EPYC).", "searches for saddles and their ends with a learned potential, and not DFT, 2 runs (270 atoms): 37 to 44 s each on one shared H100.", "r²SCAN single point in our DFT code, 16 runs (270 atoms): 51 to 89 s each on 16 vCPUs (AMD EPYC, Intel Xeon).", "r²SCAN relaxation of a reaction's end in our DFT code, 30 runs (270 atoms): 124 to 247 s each on 16 vCPUs (AMD EPYC, Intel Xeon).", "r²SCAN elastic band in our DFT code, 8 runs (270 atoms): 933 to 3,238 s each on 16 vCPUs (AMD EPYC).", "HSE06 relaxation in our DFT code (270 atoms): 32 s on one H200.", "HSE06 single point with a search for lower states in our DFT code (270 atoms): 598 s on 32 vCPUs (AMD EPYC).", "HSE06 relaxation of a reaction's end in our DFT code (270 atoms): 19 s on one H100.", "HSE06 relaxation of a reaction's end in our DFT code (270 atoms): 18 s on one H200.", "HSE06 elastic band in our DFT code (270 atoms): 140 s on one H200.", "HSE06 single point with a search for lower states in our DFT code, 3 runs (270 atoms): 36 to 44 s each on one H200.", "HISS single point with a search for lower states in our DFT code (270 atoms): 67 s on one H200.", "HISS single point with a search for lower states in our DFT code (270 atoms): 909 s on 32 vCPUs (Intel Xeon).", "HISS single point with a search for lower states in our DFT code, 2 runs (270 atoms): 60 to 62 s each on one H100.", "r²SCAN displacements of hydrogen in our DFT code, 3 runs (270 atoms): 219 to 253 s each on 16 vCPUs (AMD EPYC).", "search of the reaction's routes with the learned potential PET-MAD (270 atoms): 1,444 s on 16 vCPUs (AMD EPYC)."]}